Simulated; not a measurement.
{"formula": "Ni8P", "space_group": "I4/mmm", "property": "Bader charges", "method": {"name": "r²SCAN, with Bader's analysis of the density", "program": "our DFT code", "known_error": "In our tests on over 100 crystals, our DFT code's and VASP's mean charges of an element differed by 0.01 e in the median, and by about 0.3 e at most, in perchlorates, where our DFT code's match a calculation with all the electrons."}, "notes": ["A Bader charge is not an oxidation state: in a salt it's usually smaller, and in an alloy it also counts how the atoms share the space.", "Our own script averages the atoms' charges, and gives any maximum of the density on a bond between two like atoms of a non-metal or metalloid to those atoms.", "Electrons between the atoms, as in an electride, count as an atom's unless the density has a maximum there.", "The remaining notes are on the crystal's structure and ground state.", "r²SCAN can give a metal moments that are too large, or that the real one lacks, and can choose the wrong order."], "structure": {"cell": {"a": 7.321, "c": 3.498}, "sites": [["Ni", "8h", 0.3363, 0.3363, 0], ["Ni", "8i", 0.331, 0, 0], ["P", "2a", 0, 0, 0]], "relaxed_in": "r²SCAN", "starting_structure": "a calculated one from the Alexandria database"}, "values": {"mean_charges_e": {"Ni": 0.05, "P": -0.36}, "mean_basin_volumes_Å3": {"Ni": 10.1, "P": 12.6}}, "ground_state": {"method": "r²SCAN", "program": "our DFT code", "energy_above_hull_meV_per_atom": 92, "magnetic_order": "ferromagnetic"}, "repeats": [{"of": "Bader's analysis", "report": ["The program critic2 divided VASP's r²SCAN density of our DFT code's structure among the atoms by Bader's method.", "Bader charges, in e, as each element's mean: Ni +0.05 and P −0.38."]}], "run_times": {"this_property": ["Our DFT code, r²SCAN single point with Bader charges (9 atoms, 1,029 k-points, spin-polarised): 89 s on 4 vCPUs (AMD EPYC)."]}}